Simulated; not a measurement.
{"formula": "Pt3Ag2Au", "space_group": "P-3m1", "property": "relaxed structure and formation energy", "method": {"name": "r²SCAN", "program": "dft", "known_error": "On alloys and other crystals with few anions or none in our tests, it missed measured formation enthalpies by 0.05 eV per atom and volumes by 1.5% on average. Its competing phases and elements may have used any of our builds. Put on one zero, their energies agreed within 0.13 meV per atom in nine of ten, but about one magnetic run in fifty ended in another state."}, "notes": ["A learned potential took the relaxation's first steps, and DFT finished it. No distortion of lower symmetry was looked for, except any that an order of spins or orbitals brings, so the crystal may be unstable against one.", "The values with spin–orbit coupling rest on a further run, with no atom moved. All the others leave it out.", "The hull is built from a list of measured and predicted phases of these elements, in the same method. Most of those were relaxed by a learned potential and then loosely by DFT, which in a few left the potential's cell as it was.", "In our tests the cohesive energies of 22 transition metals missed by 0.4 eV per atom on average, and a compound carries its elements' errors in proportion.", "The states at the Fermi level are averaged over about 0.1 eV.", "A label such as Pt1 counts that element's sites, in the structure's order.", "The formation energy is relative to fcc Pt, fcc Ag and fcc Au.", "Our list of phases has no other structure of this formula, so none was compared."], "structure": {"cell": {"a": 2.8, "c": 14.24}, "sites": [["Pt", "1a", 0, 0, 0], ["Pt", "2d", "1/3", "2/3", 0.3318], ["Ag", "2d", "1/3", "2/3", 0.8337], ["Au", "1b", 0, 0, 0.5]], "relaxed_in": "r²SCAN", "before_relaxation": {"source": "a calculated one from the Open Quantum Materials Database", "space_group": "P-3m1", "cell": {"a": 2.823, "c": 14.262}, "sites": [["Pt", "1a", 0, 0, 0], ["Pt", "2d", "1/3", "2/3", 0.3315], ["Ag", "2d", "1/3", "2/3", 0.8343], ["Au", "1b", 0, 0, 0.5]]}}, "values": {"formation_energy_eV_per_atom": -0.043, "energy_above_hull_meV_per_atom": 16, "cohesive_energy_eV_per_atom": 4.41, "band_gap_eV": 0.0, "states_at_fermi_level_per_eV_per_atom": 0.4, "unenhanced_sommerfeld_coefficient_mJ_per_K2_per_mol_of_atoms": 0.95, "density_g_per_cm3": 17.14, "volume_Å3_per_atom": 16.12, "magnetic_order": "none", "formation_energy_with_spin_orbit_eV_per_atom": -0.036, "band_gap_with_spin_orbit_eV": 0.0, "states_at_fermi_level_with_spin_orbit_per_eV_per_atom": 0.43, "dimensions_of_bonding": 3, "is_polar": false, "nearest_neighbours_Å": {"Ag–Ag": 2.8, "Au–Au": 2.8, "Pt–Pt": 2.8}, "neighbours": {"Pt1": "6 Pt at 2.80 Å and 6 Ag at 2.87 Å [cuboctahedron]", "Pt2": "6 Pt at 2.80 Å, 3 Ag at 2.86 Å and 3 Au at 2.89 Å [cuboctahedron]", "Ag": "6 Ag at 2.80 Å and 6 Pt (3 at 2.86 and 3 at 2.87 Å) [cuboctahedron]", "Au": "6 Au at 2.80 Å and 6 Pt at 2.89 Å [cuboctahedron]"}, "lowest_mixture_of_other_formulas": [{"formula": "Pt2AgAu", "space_group": "P2/m", "share_of_atoms": 0.667, "formation_energy_eV_per_atom": -0.047, "structure_is_from": "our own calculations"}, {"formula": "PtAg", "space_group": "R-3m", "share_of_atoms": 0.333, "formation_energy_eV_per_atom": -0.082, "structure_is_from": "the Materials Project"}], "energy_above_that_mixture_meV_per_atom": 16}, "notes_on_the_results": {"notes": ["No lower state came from starting with parallel spins. The first, coarse run had moments, which died in the relaxation."]}, "run_times": {"relaxation_and_ground_state": ["The learned potential PET-MAD, first guess at the structure, which DFT may not use (6 atoms): 18 s on 4 vCPUs (Intel Xeon).", "r²SCAN single point, 5 runs (6 atoms): from 7 s (441 k-points, light settings) to 13 s (972 k-points) on 4 vCPUs (AMD EPYC), summing to 51 s.", "r²SCAN relaxation, 3 runs (6 atoms): from 8 s (972 k-points, 5 steps) to 10 s (441 k-points, spin-polarised, 6 steps) on 16 vCPUs (AMD EPYC), summing to 28 s.", "r²SCAN single point with band energies (6 atoms, 576 k-points, bands at 231 k-points): 17 s on 4 vCPUs (AMD EPYC).", "r²SCAN single point with density of states (6 atoms, 200 k-points, 1,600-point k-mesh for the density of states): 12 s on 4 vCPUs (AMD EPYC).", "r²SCAN+SOC single point with density of states (6 atoms, 200 k-points, 1,600-point k-mesh for the density of states): 11 s on 16 vCPUs (AMD EPYC).", "Together these used 17 vCPU-minutes."]}}